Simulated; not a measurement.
{"formula": "Ru(CO)3(BF4)2·3H2O", "space_group": "R-3", "property": "band gap", "method": {"name": "HSE06, without phonons or spin–orbit coupling, but for the values that name the coupling", "program": "dft", "known_error": "In our tests on crystals of molecules or rare-gas atoms, HSE06's gap was 2 to 4.6 eV narrower than our G₀W₀'s and 3.8 narrower than one measured band gap, though 0.3 above one edge of absorption."}, "notes": ["If this gap lies between the filled and the empty d levels of Ru, excitations within that shell can absorb light far below it.", "Coordinates of k are in the reciprocal axes of the conventional cell."], "values": {"band_gap_eV": 6.19, "gap_type": "direct", "valence_top_at": "zone-boundary point k = (0.5, 0, 0.5)", "conduction_bottom_at": "zone-boundary point k = (0.5, 0, 0.5)", "least_direct_gap_eV": 6.19, "band_gap_with_spin_orbit_eV": 6.14}, "structure": {"cell": {"a": 7.405, "c": 34.06}, "sites": [["Ru", "6c", 0, 0, 0.0804], ["H", "18f", 0.0411, 0.4488, 0.3852], ["H", "18f", 0.0492, 0.4298, 0.6369], ["B", "6c", 0, 0, 0.2234], ["B", "6c", 0, 0, 0.3555], ["C", "18f", 0.0941, 0.57, 0.7793], ["O", "18f", 0.0486, 0.4852, 0.2015], ["O", "18f", 0.0861, 0.5685, 0.6272], ["F", "6c", 0, 0, 0.1829], ["F", "6c", 0, 0, 0.3144], ["F", "18f", 0.0308, 0.839, 0.3693], ["F", "18f", 0.0441, 0.848, 0.2378]], "relaxed_in": "r²SCAN+rVV10", "starting_structure": "a measured one from the Crystallography Open Database"}, "ground_state": {"method": "r²SCAN+rVV10", "program": "dft", "energy_above_hull_meV_per_atom": 15, "band_gap_eV": 4.9, "magnetic_order": "none"}, "notes_on_the_results": {"notes": ["The gap with spin–orbit coupling is HSE06's, less the 0.05 eV that the coupling takes from the gap in r²SCAN on this structure.", "The remaining notes are on the crystal's structure and ground state.", "Its volume ends 6% smaller than in the measured structure from which it began. The calculation leaves out thermal and zero-point expansion."]}, "run_times": {"this_property": ["HSE06 single point with band energies (52 atoms, 16 k-points, bands at 2 k-points): 50 s on 16 vCPUs (Intel Xeon).", "r²SCAN single point, 2 runs (52 atoms): 7 s (25 k-points) and 11 s (81 k-points) on 16 vCPUs (Intel Xeon).", "r²SCAN single point with band energies, 3 runs (52 atoms, 25 k-points): from 10 s (bands at 15 k-points) to 36 s (bands at 25 k-points) on 16 vCPUs (Intel Xeon), summing to 63 s.", "r²SCAN+SOC single point with band energies (52 atoms, 25 k-points, with a search for the band edges over many further k-points): 86 s on 16 vCPUs (Intel Xeon).", "Together these used 58 vCPU-minutes.", "Of these, the runs added for a study of the band edges with spin–orbit coupling (methods run: r²SCAN, r²SCAN+SOC) used 45 vCPU-minutes.", "A calculation may also rest on runs that weren't added for it."]}}